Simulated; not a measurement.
{"series": "Substitutional Ti at the Lomer edge dislocation in diamond-cubic elements", "what_changes": "the host", "about": "These values are gathered from the members' own records, and the series may have further members that aren't given here. A pair of members is compared in the methods that have both. The methods disagree on it if two put it in opposite orders, each by more than any stated margin, and it's otherwise too close to tell if one is within that margin. Signs are counted likewise. A percentage is null where the mean size is within the margin. Agreement between methods doesn't show that they're right.", "quantities": [{"quantity": "the binding energy at the best place found, with the Fermi level at mid-gap unless a note says otherwise, in eV (positive for attraction)", "methods_and_checks": ["Plane-wave PAW DFT, on periodic arrays of dislocations 1 to 4 nm apart. r²SCAN relaxed the structures, and the other methods are single points. This kind of calculation missed its small check against measurements. In Si, r²SCAN binds neutral O 44% and neutral B 90% more strongly than measured, and neutral Au 53% more weakly, though measurements average over sites. A weaker check of sites, mostly against images of nitride alloys, passed with 9 of 10: in eight cases in GaN, AlN and diamond (four from one experiment) r²SCAN puts the solute on the observed side of the core, as its size alone would, and in GaN it picks the dislocation that gathers more Al, but not the one that gathers more Mg. Binding energies in other hosts, and the charge levels, are unchecked."], "members": [{"member": "diamond", "note": "Its record lists doubts.", "r²SCAN": 6.96, "HSE06": 7.02, "dielectric-dependent r²SCAN hybrid": 7.12}, {"member": "Si", "note": "Its charge is −1 at the core and 0 in the perfect crystal. Its record lists doubts.", "r²SCAN": 1.17, "HSE06": 1.31, "dielectric-dependent r²SCAN hybrid": 1.26}, {"member": "Ge", "note": "Its charge is −1 at the core and 0 in the perfect crystal. Its Fermi level is 12% of the way up the gap. In r²SCAN the clean cell would itself take up charge at that Fermi level, so the neutral line isn't the true reference there. Its record lists other doubts.", "r²SCAN": 0.92, "HSE06": 1.04, "dielectric-dependent r²SCAN hybrid": 0.94}], "agreement": {"margin": 0.03, "all methods": {"on_each_member's_sign": {"agree": 3, "disagree": 0}, "on_each_pair's_order": {"agree": 3, "disagree": 0}}, "HSE06 against r²SCAN": {"on_each_member's_sign": {"agree": 3, "disagree": 0}, "on_each_pair's_order": {"agree": 3, "disagree": 0}, "mean_difference": 0.107, "mean_absolute_difference_as_percent_of_the_mean_size": 3.5, "mean_absolute_difference_in_changes_between_members_as_percent_of_their_mean_size": 1.3}, "dielectric-dependent r²SCAN hybrid against r²SCAN": {"on_each_member's_sign": {"agree": 3, "disagree": 0}, "on_each_pair's_order": {"agree": 3, "disagree": 0}, "mean_difference": 0.09, "mean_absolute_difference_as_percent_of_the_mean_size": 3.0, "mean_absolute_difference_in_changes_between_members_as_percent_of_their_mean_size": 2.3}}}]}